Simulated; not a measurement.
{"formula": "Hf6PtAl2", "space_group": "P-62m", "property": "surface energy and work function", "of": {"face": "(1 1 -2 0)", "terminations": ["2 Hf, with Hf at 0.53 Å beneath it as cut", "Hf, with PtAl2 at 0.80 Å beneath it as cut"]}, "method": {"name": "r²SCAN on a slab", "program": "dft", "known_error": "In our r²SCAN tests, work functions were 0.2 eV too low on average and up to 0.7 (37 faces of 16 crystals), and five elements' mean surface energies within 21% of measurement; compounds' are untested."}, "notes": ["The surface stress is rough: in our test on one face of a metal, it went from 0.8 to 1.9 N/m with the mesh and the thickness.", "The cut breaks 21.8 Hf–Hf (3.25 to 3.66 Å), 13.1 Hf–Al (2.94 Å) and 10.9 Hf–Pt (2.69 to 3.16 Å) bonds per nm², for the two new faces together.", "The slab's two sides differ, so its energy and stress are their means, and any pair of numbers is in the order of the terminations.", "The slab is bare and stoichiometric. A learned potential (PET-OMat) chose its cut and starting positions, from which r²SCAN relaxed it, with its middle held. A reconstruction may have been missed, and no other thickness was tried.", "The values leave out spin–orbit coupling."], "structure": {"cell": {"a": 7.919, "c": 3.34}, "sites": [["Hf", "3f", 0.3988, 0, 0], ["Hf", "3g", 0.7331, 0, 0.5], ["Pt", "1a", 0, 0, 0], ["Al", "2d", "1/3", "2/3", 0.5]], "relaxed_in": "r²SCAN", "starting_structure": "a calculated one from the Materials Project", "slab": {"atoms": 27, "thickness_A": 11.9, "surface_cell": {"a": 3.34, "b": 13.72, "gamma": 90.0}}}, "values": {"mean_surface_energy_J_per_m2": 2.12, "work_function_eV": [3.68, 4.19], "mean_tensile_surface_stress_averaged_over_directions_N_per_m": 2.2, "outer_atoms_move_out_from_slab_middle_A": [{"Hf": -0.17}, {"Hf": -0.15}]}, "ground_state": {"method": "r²SCAN", "program": "dft", "energy_above_hull_meV_per_atom": 0, "magnetic_order": "none"}, "notes_on_the_results": {"notes": ["Another cut of this face gives 2.12 J/m², as the mean of its two sides."]}, "run_times": {"this_property": ["The learned potential PET-OMat, first guess at the structure, which DFT may not use (9 atoms): 10 s on 4 vCPUs (AMD EPYC).", "The learned potential PET-OMat, screening and relaxations of candidate slabs, 4 runs (at most 112 atoms): from 33 s (1 face) to 3.0 min (8 faces) on 16 vCPUs, summing to 5.4 min.", "r²SCAN relaxation in a fixed cell, 2 runs (cell with vacuum, 5 steps): 2.2 min (36 atoms, 25 k-points) and 4.7 min (18 atoms, 55 k-points) on 4 vCPUs (Intel Xeon).", "r²SCAN relaxation in a fixed cell, 2 runs (33 k-points, cell with vacuum, 6 steps): 43 s (27 atoms) and 1.8 min (36 atoms) on 16 vCPUs (AMD EPYC).", "r²SCAN single point, 3 runs: from 48 s (9 atoms, 980 k-points) to 1.7 min (18 atoms, 119 k-points, cell with vacuum) on 4 vCPUs, summing to 3.7 min.", "r²SCAN single point, 3 runs: from 80 s (36 atoms, 68 k-points, cell with vacuum) to 2.8 min (27 atoms, 68 k-points, cell with vacuum) on 16 vCPUs, summing to 5.5 min.", "r²SCAN single point, 3 runs: from 1.8 min (9 atoms, 1,156 k-points) to 3.1 min (27 atoms, 68 k-points, cell with vacuum) on 4 vCPUs, summing to 7.5 min.", "r²SCAN relaxation in a fixed cell (27 atoms, 33 k-points, cell with vacuum, 5 steps): 3.9 min on 4 vCPUs (Intel Xeon Platinum 8175M).", "Together these used 5.1 vCPU-hours.", "These runs were for 5 cuts of its faces together."]}}